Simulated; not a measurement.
{"formula": "Ag3Au3Sn2", "space_group": "C2/m", "property": "Bader charges", "method": {"name": "r²SCAN, with Bader's analysis of the density", "program": "our DFT code", "known_error": "In our tests on over 100 crystals, our DFT code's and VASP's mean charges of an element differed by 0.01 e in the median, and by about 0.3 e at most, in perchlorates, where our DFT code's match a calculation with all the electrons."}, "notes": ["Sites are numbered by element in the order of the structure's list, and are given only where an element's atoms differ by 0.05 e or more.", "A Bader charge is not an oxidation state: in a salt it's usually smaller, and in an alloy it also counts how the atoms share the space.", "Our own script averages the atoms' charges, and gives any maximum of the density on a bond between two like atoms of a non-metal or metalloid to those atoms.", "Electrons between the atoms, as in an electride, count as an atom's unless the density has a maximum there.", "The values leave out spin–orbit coupling.", "The remaining notes are on the crystal's structure and ground state.", "The crystal's structure is within 0.1 Å of space group Immm."], "values": {"mean_charges_e": {"Ag": 0.03, "Au": -0.44, "Sn": 0.61}, "charges_of_unlike_sites_e": {"Ag1": 0.1, "Ag2": -0.01, "Au1": -0.34, "Au2": -0.48}, "mean_basin_volumes_Å3": {"Ag": 17.7, "Au": 21.0, "Sn": 19.0}}, "structure": {"cell": {"a": 12.66, "b": 5.158, "c": 5.162, "beta": 113.91}, "sites": [["Ag", "2a", 0, 0, 0], ["Ag", "4i", 0.1188, 0, 0.617], ["Au", "2d", 0, 0.5, 0.5], ["Au", "4i", 0.3753, 0, 0.8745], ["Sn", "4i", 0.2531, 0, 0.2509]], "relaxed_in": "r²SCAN", "starting_structure": "a calculated one from the Alexandria database"}, "ground_state": {"method": "r²SCAN", "program": "our DFT code", "energy_above_hull_meV_per_atom": 98, "magnetic_order": "none"}, "run_times": {"this_property": ["Our DFT code, r²SCAN single point with Bader charges (8 atoms, 576 k-points): 34 s on 16 vCPUs (AMD EPYC)."]}}